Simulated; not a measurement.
{"formula": "Sc12Ni6Al", "space_group": "Im-3", "property": "orbital make-up of the electronic states", "method": {"name": "r²SCAN, with Löwdin's projections of the states", "program": "our DFT code", "known_error": "In our tests on 61 crystals, our DFT code and VASP agreed within 0.05 eV on a centre and 1 point on a share nine times in ten, but another choice of orbitals often changes a share by 10 to 60% of itself, and typically moves a centre by 0.1 eV, or by 0.3 for an early metal's d and 0.7 for a metal's p."}, "notes": ["Our DFT code projects the states on free atoms' orbitals, made orthogonal by Löwdin's method, and our own script averages over energy, so counts and shares are approximate.", "A shell's centre is the mean energy of the middle 80% of its filled states, over all its element's atoms, and its marks are the means around their 10% and 90% points. Its count includes its share of the bonds, so a formally empty shell has one too.", "Energies are from the Fermi level, and states are counted down to −12 eV, or −17 for Sc 3d and Al 3p. A shell may have gaps between its marks, so its centre is a mean and needn't be a level. Weight in a distant band can pull a mark far out, and the centre too.", "Densities of states are of both spins, and are converged to about 5%, except beside narrow peaks and in dips. Those at the Fermi level are averaged over about 0.1 eV, so beside a steep edge they take in its tail.", "The rest of the states lies in shells that aren't named, such as most elements' outer s, or in no orbital, as between the atoms. Most metals' empty p shells aren't projected on, so their neighbours' counts and shares take in part of that weight.", "The d shell of Sc is wide enough to take in part of the neighbours' states, so its weight in the filled states and at the Fermi level can be too high."], "caution": "The crystal's structure or ground state is in some doubt; see the notes after the results.", "structure": {"cell": {"a": 8.983}, "sites": [["Sc", "24g", 0, 0.1885, 0.2964], ["Ni", "12e", 0.1295, 0, 0.5], ["Al", "2a", 0, 0, 0]], "relaxed_in": "r²SCAN", "starting_structure": "a calculated one from the Alexandria database"}, "values": {"filled_shells": {"Sc 3d": {"electrons_per_atom": 1.9, "centre_eV": -1.49, "lower_mark_eV": -3.3, "upper_mark_eV": -0.2}, "Ni 3d": {"electrons_per_atom": 8.9, "centre_eV": -2.25, "lower_mark_eV": -3.1, "upper_mark_eV": -1.3}, "Al 3p": {"electrons_per_atom": 3.0, "centre_eV": -1.67, "lower_mark_eV": -3.4, "upper_mark_eV": -0.5}}, "states_at_the_fermi_level_per_eV_per_atom": 0.91, "mean_states_per_eV_per_atom_in_ranges_from_the_fermi_level": {"−1.5 to 0 eV": 0.82, "−0.3 to 0 eV": 1.02, "0 to 0.3 eV": 0.77, "0 to 1.5 eV": 1.08}, "shares_at_the_fermi_level_percent": {"Sc 3d": 65, "Ni 3d": 13, "Al 3p": 2, "the rest": 20}, "states_at_the_fermi_level_per_eV_per_atom_of_its_element": {"Sc 3d": 0.93, "Ni 3d": 0.38, "Al 3p": 0.37}}, "ground_state": {"method": "r²SCAN", "program": "our DFT code", "energy_above_hull_meV_per_atom": 22, "magnetic_order": "ferromagnetic", "kind_of_order_is_decided_in_this_method": false}, "notes_on_the_results": {"notes": ["Within 1.5 eV of the Fermi level the density of states, per eV and atom and averaged over about 0.1 eV, is highest (1.74) at +0.90 eV. Within 1.5 eV of the Fermi level it is lowest (0.28) at +0.35 eV.", "The remaining notes are on the crystal's structure and ground state.", "The magnetic order is undecided, since the lowest states are too close to rank with confidence. DFT often gives a metal weak moments that the real one lacks, so this one's may not be real."]}, "run_times": {"this_property": ["Our DFT code, r²SCAN single point with density of states (19 atoms, 6×6×6 k-mesh, 11×11×11 k-mesh for the density of states, spin-polarised): 79 s on 16 vCPUs (AMD EPYC)."]}}